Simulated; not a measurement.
{"formula": "C21H21ClO3Sn", "space_group": "R3", "property": "relaxed structure and formation energy", "method": {"name": "r²SCAN+rVV10", "program": "dft", "known_error": "On molecular and organic crystals with hydrogen in our tests, none with a Hubbard U, it put 14 formation energies 0.1 eV per atom below their measured enthalpies, and made volumes 5% too small, on average. Its competing phases and elements may have used any of our builds. Put on one zero, their energies agreed within 0.13 meV per atom in nine of ten, but about one magnetic run in fifty ended in another state."}, "notes": ["The values with spin–orbit coupling rest on a further run, with no atom moved. All the others leave it out.", "The hull is built from a list of measured and predicted phases of these elements, in the same method. Most of those were relaxed by a learned potential and then loosely by DFT, which in a few left the potential's cell as it was.", "The formation energy leaves out zero-point energy, which matters with so much hydrogen.", "The cohesive energy is relative to free atoms, and not to free molecules.", "An organic compound can lie far above the hull and still keep, since its bonds change only over high barriers.", "The groups are judged by their atoms' distances, and leave out bonds to metals.", "A label such as H1 counts that element's sites, in the structure's order.", "Our list of phases has no other structure of this formula, so none was compared.", "In a crystal of molecules, the gap in r²SCAN+rVV10 was typically 35 to 45% narrower than by G₀W₀ in our tests."], "structure": {"cell": {"a": 15.83, "c": 6.53}, "sites": [["Sn", "3a", 0, 0, -0.0041], ["H", "9b", -0.0014, 0.636, 0.0837], ["H", "9b", 0.0098, 0.546, 0.9409], ["H", "9b", 0.0284, 0.1442, 0.3513], ["H", "9b", 0.0061, 0.7884, 0.3293], ["H", "9b", 0.0863, 0.4958, 0.5621], ["H", "9b", 0.0827, 0.3786, 0.1134], ["H", "9b", 0.178, 0.7163, 0.482], ["C", "9b", 0.0103, 0.4667, 0.522], ["C", "9b", 0.0452, 0.6045, 0.0538], ["C", "9b", 0.1271, 0.3969, 0.9759], ["C", "9b", 0.1496, 0.0596, 0.0772], ["C", "9b", 0.1723, 0.026, 0.2543], ["C", "9b", 0.1663, 0.8204, 0.6775], ["C", "9b", 0.203, 0.7598, 0.6206], ["O", "9b", 0.065, 0.5695, 0.2379], ["Cl", "3a", 0, 0, 0.6331]], "relaxed_in": "r²SCAN+rVV10", "before_relaxation": {"source": "a measured one from the Crystallography Open Database", "space_group": "R3", "cell": {"a": 16.094, "c": 6.717}, "sites": [["Sn", "3a", 0, 0, 0], ["H", "9b", 0.0019, 0.6261, 0.0878], ["H", "9b", 0.0043, 0.5436, 0.9685], ["H", "9b", 0.018, 0.1394, 0.3333], ["H", "9b", 0.0245, 0.7899, 0.3313], ["H", "9b", 0.0677, 0.4853, 0.5494], ["H", "9b", 0.0929, 0.3862, 0.0828], ["H", "9b", 0.1859, 0.7231, 0.5085], ["C", "9b", 0.0038, 0.462, 0.515], ["C", "9b", 0.0392, 0.5962, 0.0584], ["C", "9b", 0.1301, 0.4017, 0.9679], ["C", "9b", 0.1469, 0.0579, 0.0793], ["C", "9b", 0.1699, 0.0266, 0.2514], ["C", "9b", 0.172, 0.8201, 0.6775], ["C", "9b", 0.2073, 0.7598, 0.6238], ["O", "9b", 0.0582, 0.5618, 0.2369], ["Cl", "3a", 0, 0, 0.6508]]}}, "values": {"formation_energy_eV_per_atom": -0.125, "energy_above_hull_meV_per_atom": 231, "cohesive_energy_eV_per_atom": 4.9, "band_gap_eV": 3.55, "gap_is_direct": false, "least_direct_gap_eV": 3.59, "density_g_per_cm3": 1.67, "volume_Å3_per_atom": 10.05, "magnetic_order": "none", "formation_energy_with_spin_orbit_eV_per_atom": -0.125, "band_gap_with_spin_orbit_eV": 3.55, "least_direct_gap_with_spin_orbit_eV": 3.59, "covalent_groups_of_non_metals_per_formula_unit": {"C7H7O": 3}, "dimensions_of_bonding": 0, "is_polar": true, "nearest_neighbours_Å": {"H–C": 1.08, "C–O": 1.36, "C–C": 1.38, "Sn–C": 2.13, "Sn–Cl": 2.37}, "neighbours": {"Sn": "3 C at 2.13 Å and 1 Cl at 2.37 Å [SnC₃Cl tetrahedron, angles 104 to 114°]", "H1, H2, H3, H4, H5, H6 and H7": "1 C at 1.08 to 1.09 Å", "C1, C3, C5 and C7": "1 H at 1.08 to 1.09 Å and 2 C at 1.38 to 1.40 Å (C–C–C 119 to 120°)", "C2": "3 H at 1.09 Å and 1 O at 1.42 Å", "C4": "2 C at 1.39 and 1.40 Å (121° apart) and 1 Sn at 2.13 Å", "C6": "1 O at 1.36 Å and 2 C at 1.40 Å", "O": "2 C at 1.36 and 1.42 Å (117° apart)", "Cl": "1 Sn at 2.37 Å"}, "lowest_mixture_of_other_formulas": [{"formula": "CH4", "space_group": "I-43m", "share_of_atoms": 0.47, "formation_energy_eV_per_atom": -0.258, "structure_is_from": "the Materials Project"}, {"formula": "C", "share_of_atoms": 0.353}, {"formula": "SnCl4·8H2O", "space_group": "C2/c", "share_of_atoms": 0.103, "formation_energy_eV_per_atom": -1.125, "structure_is_from": "the Materials Project"}, {"formula": "SnO2", "space_group": "P4_2/mnm", "share_of_atoms": 0.043, "formation_energy_eV_per_atom": -1.953, "structure_is_from": "the Materials Project"}, {"formula": "SnCl2·2H2O", "space_group": "P2_1/c", "share_of_atoms": 0.032, "formation_energy_eV_per_atom": -1.137, "structure_is_from": "the Materials Project"}], "energy_above_that_mixture_meV_per_atom": 231}, "measured": ["Measured at an unlisted temperature: a = 16.094 Å and c = 6.717 Å (Wharf and Lebuis, Acta Crystallographica C, 1996; COD 2005767). The relaxed volume is 6.0% smaller. In the measured cell, the relaxed fractional coordinates put every atom but H within 0.13 Å of its measured place, and every H within 0.29 Å. A measured place of H is often rough, above all where it was found with X-rays, which hardly see H and put it too near the atom that it is bonded to.", "Measured: volume 10.69 Å³/atom (293 K, diffraction)."], "notes_on_the_results": {"notes": ["DFT reaches this structure both by itself and after a learned potential has taken the relaxation's first steps. No distortion of lower symmetry was looked for, except any that an order of spins or orbitals brings, so the crystal may be unstable against one.", "Its volume ends 6% smaller than in the measured structure from which it began. The calculation leaves out thermal and zero-point expansion.", "The strongest bonds, judged by their lengths, form separate SnH₂₁C₂₁O₃Cl groups, and the shortest contact between those is H–H at 2.33 Å. Between atoms other than H it is C–C at 3.36 Å.", "The formation energy is relative to grey Sn, H₂ molecules, graphite, O₂ molecules and Cl₂ molecules.", "No moments survive from a start with parallel spins.", "The band gap is indirect, from a point near k = (0, 1, 0.04) to the zone-boundary point k = (0, 1, 0.5). The least direct gap lies at the zone-boundary point k = (0, 1, 0.5). Here k is in the reciprocal axes of the conventional cell."]}, "run_times": {"relaxation_and_ground_state": ["The learned potential PET-MAD, first guess at the structure, which DFT may not use (47 atoms): 25 s on 4 vCPUs (AMD EPYC).", "r²SCAN+rVV10 single point, 3 runs (47 atoms): from 9 s (3×3×3 k-mesh) to 15 s (28 k-points, spin-polarised) on 16 vCPUs (AMD EPYC), summing to 38 s.", "r²SCAN+rVV10 relaxation, 3 runs (47 atoms): from 18 s (112 k-points, 2 steps) to 25 s (28 k-points, 10 steps) on 16 vCPUs (AMD EPYC), summing to 66 s.", "r²SCAN+rVV10 single point with band energies, 3 runs (47 atoms, 28 k-points): from 11 s (bands at 11 k-points) to 14 s (bands at 27 k-points) on 16 vCPUs (AMD EPYC), summing to 38 s.", "r²SCAN+rVV10+SOC single point with band energies (47 atoms, 3×3×3 k-mesh, bands at 8 k-points): 19 s on 16 vCPUs (AMD EPYC).", "Together these used 45 vCPU-minutes."]}}